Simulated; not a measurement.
{"formula": "Li4SrYb2P4", "space_group": "Immm", "property": "plasma frequency and Fermi velocity", "method": {"name": "r²SCAN", "program": "The DFT code and BoltzTraP2 26.3.1", "known_error": "In our tests on 28 metals, its plasma frequencies missed the measured ones by 13% in the median and were mostly too high, most of all in the magnets Fe and FeSn, at 1.7 and 2.6 times the measured."}, "notes": ["BoltzTraP2 interpolated the bands from 454 irreducible k-points. The sums over the Fermi surface are at 300 K, without spin–orbit coupling. The plasma frequency is Drude's, unscreened. All electrons are taken to have one mean free path λ, which isn't calculated. Correlations that make electrons heavier are left out.", "These are the figures of the magnetic order that is given, and can change much with that order.", "The remaining notes are on the crystal's structure and ground state.", "r²SCAN binds trivalent Yb too weakly, by about 0.6 eV for each Yb atom beyond its usual error, and divalent YbCl₂ by 0.4, in our tests against measurement.", "r²SCAN puts ytterbium's filled 4f states too high, which often closes a gap, and then makes its magnetic order unreliable."], "caution": "Some of these results are doubtful; see the notes after them.", "structure": {"cell": {"a": 4.121, "b": 6.988, "c": 13.971}, "sites": [["Li", "8l", 0, 0.3068, 0.3216], ["Sr", "2a", 0, 0, 0], ["Yb", "4j", 0.5, 0, 0.3756], ["P", "4h", 0, 0.17, 0.5], ["P", "4i", 0, 0, 0.2223]], "relaxed_in": "r²SCAN", "starting_structure": "a calculated one from the Open Quantum Materials Database"}, "values": {"plasma_frequency_eV": 1.24, "rms_fermi_velocity_1e5_m_per_s": 1.45, "resistivity_times_mean_free_path_1e-16_ohm_m2": 92.6, "lowest_plasma_frequency_eV": 0.18, "highest_plasma_frequency_eV": 1.86, "resistivity_times_mean_free_path_along_best_axis_1e-16_ohm_m2": 51.3, "resistivity_times_mean_free_path_along_worst_axis_1e-16_ohm_m2": 678, "spin_polarisation_of_current_percent": 67}, "ground_state": {"method": "r²SCAN", "program": "dft", "energy_above_hull_meV_per_atom": 38, "magnetic_order": "ferromagnetic", "kind_of_order_is_decided_in_this_method": false}, "notes_on_the_results": {"notes": ["The plasma frequency is 1.86 eV along b, 1.05 along a and 0.18 along c, with a root mean square of 1.24.", "The resistivity times λ is 51.3 × 10⁻¹⁶ Ω m² along b, 87.6 along a and 678 along c, with a harmonic mean of 92.6.", "The mean plasma frequency is 1.13 eV for the majority spin and 0.51 eV for the minority spin, which add in squares. In these sums the two spins have 0.04 and 0.47 states per eV and atom, with root-mean-square velocities of 4.96 and 0.61 × 10⁵ m/s. With one relaxation time, the current's spin polarisation is 67%, in favour of the majority spin.", "A plasma frequency under 0.2 eV may be mostly the k-mesh's noise.", "r²SCAN puts ytterbium's filled 4f states too high, so the real crystal may be a semiconductor, with no Fermi surface.", "The remaining notes are on the crystal's structure and ground state.", "The magnetic order is undecided, since the lowest states are too close to rank with confidence. DFT often gives a metal weak moments that the real one lacks, so this one's may not be real.", "Spin–orbit coupling takes the ground state's density of states at the Fermi level from 0.52 to 1.94 per eV per atom. So large a change may come from a sharp peak, and is then unreliable.", "Spin–orbit coupling takes the ground state's largest spin moment from 0.19 to 0.10 μB.", "Its moment on Yb probably comes from its 4f states lying too high, since divalent Yb has none."]}, "run_times": {"this_property": ["r²SCAN single point with band energies, 5 runs (11 atoms, 480 k-points, spin-polarised): from 23 s (bands at 171 k-points) to 61 s (bands at 77 k-points) on 16 vCPUs (Intel Xeon), summing to 3.1 min.", "BoltzTraP2, band interpolation and Boltzmann transport, 3 runs (11 atoms, 22 bands): from 7 s (77 irreducible k-points) to 8 s (454 irreducible k-points) on 4 vCPUs (Intel Xeon), summing to 22 s.", "Together these used 51 vCPU-minutes."]}}